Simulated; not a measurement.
{"formula": "Sc3Ni7Zn2", "space_group": "R-3m", "property": "optical response and colour of a metal", "method": {"name": "r²SCAN", "program": "dft", "known_error": "In our tests on 21 metals, its reflectance near 633 nm missed the measured one by 4 percentage points in the median, but by 19 to 28 in copper, TiN and AuAl₂, and in an earlier test by 38 in VN."}, "notes": ["The spectrum is that of independent particles, without local fields or spin–orbit coupling. The free electrons' damping isn't calculated, but taken as 0.1 eV. The transitions between bands are smeared by 0.1 eV, and their lifetimes, which would smooth peaks and dips, are left out.", "A reflectance is a flat surface's at normal incidence, and the colour is that of its mirror reflection in daylight. They and ε are means over polarisations. The film is free-standing and has that mean ε, and the sunlight is AM1.5G. The sphere is far smaller than the wavelength, and a value for a range is a mean over photon energy.", "The lowest plasmon is taken as the first energy at which ε₁ rises through zero with an ε₂ under 2, or under 5 if that zero is sharp. The strongest peak of energy loss can lie far higher. Over 8 eV ε₁ often grazes zero, so the plasmon can be many eV wide, and another zero could have counted. Its energy hasn't been tested against measurement."], "structure": {"cell": {"a": 4.907, "c": 23.165}, "sites": [["Sc", "3a", 0, 0, 0], ["Sc", "6c", 0, 0, 0.1396], ["Ni", "3b", 0, 0, 0.5], ["Ni", "18h", 0.165, 0.835, 0.2484], ["Zn", "6c", 0, 0, 0.334]], "relaxed_in": "r²SCAN", "starting_structure": "a calculated one from the Alexandria database"}, "values": {"unscreened_plasma_energy_of_free_electrons_eV": 2.82, "least_unscreened_plasma_energy_over_polarisations_eV": 2.45, "polarisation_of_plasmon_and_onset": "along c", "lowest_plasmon_eV": 12.74, "interband_onset_eV": null, "reflectance_percent": {"450 nm": 56, "550 nm": 58, "633 nm": 68, "650 nm": 70}, "permittivity_at_633_nm": {"ε1": -12, "ε2": 18}, "interband_ε2": {"0.5 eV": 129, "0.75 eV": 82, "1 eV": 49, "1.25 eV": 36, "1.5 eV": 35, "2 eV": 17, "3 eV": 10, "5 eV": 6.7}, "plasmonic_quality_−ε1/ε2_at_633_nm": 0.68, "colour_CIELAB": {"L*": 82, "a*": 4, "b*": 4, "C*": 6}, "sunlight_absorbed_by_an_opaque_piece_percent": 34, "daylight_through_a_10_nm_film_percent": 26, "width_of_hyperbolic_range_eV": 0.0, "absorption_of_a_small_sphere_in_water_um2_per_um3": {"400 to 700 nm": 18, "700 to 1350 nm": 3.5}, "mean_interband_ε2_from_800_to_2500_nm": 60}, "ground_state": {"method": "r²SCAN", "program": "dft", "energy_above_hull_meV_per_atom": 18, "magnetic_order": "none"}, "notes_on_the_results": {"notes": ["The free electrons' plasma energy is 2.82 eV (2.4 across c and 3.4 along c). The plasmon is given for light polarised along c, where the crystal conducts best. That polarisation's ε₁ first rises through zero at 9.61 eV, but with an ε₂ of 2.0 that is too damped to count as a plasmon. With such a loss a zero counts only if its width is under a fifth of its energy, and this one's width is 3.91 eV. The lowest zero that is sharp, or has little loss, is the plasmon at 12.74 eV.", "For light polarised along c, the ε₂ of the transitions between bands is already over 1 at 0.3 eV, the lowest energy that is looked at, so no onset is given. A clear window, in which it stays under 1 just above the plasmon, is looked for only where the plasmon lies under 5 eV.", "The absorption of a small sphere of it in water has no strong, clear peak between 0.5 and 5 eV, but rises to 80 μm² per μm³ by 5 eV. The sphere's plasmon needs ε₁ near −3.5 and a small ε₂.", "From 0.3 eV, the lowest energy that is looked at, to 0.55 eV, ε₁ is negative for one polarisation and positive for another, and that is the widest of several such stretches. But to count as hyperbolic it has to be larger in size than ε₂ in both, and no such range is 0.05 eV wide. Within that stretch it comes nearest at 0.47 eV, where ε is 15 + 120i across c and −23 + 186i along c."]}, "run_times": {"this_property": ["r²SCAN single point with independent-particle optics (12 atoms, 392 k-points, 194 bands, k·p interpolation between the k-points): 2.5 min on 4 vCPUs (AMD EPYC)."]}}